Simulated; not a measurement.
{"formula": "CaCu12", "space_group": "I4/mmm", "property": "plasma frequency and Fermi velocity", "method": {"name": "r²SCAN", "program": "The DFT code and BoltzTraP2 26.3.1", "known_error": "In our tests on 28 metals, its plasma frequencies missed the measured ones by 13% in the median and were mostly too high, most of all in the magnets Fe and FeSn, at 1.7 and 2.6 times the measured."}, "notes": ["BoltzTraP2 interpolated the bands from 780 irreducible k-points. The sums over the Fermi surface are at 300 K, without spin–orbit coupling. The plasma frequency is Drude's, unscreened. All electrons are taken to have one mean free path λ, which isn't calculated. Correlations that make electrons heavier are left out."], "structure": {"cell": {"a": 8.387, "c": 4.797}, "sites": [["Ca", "2a", 0, 0, 0], ["Cu", "8f", 0.25, 0.25, 0.25], ["Cu", "8i", 0.3563, 0, 0], ["Cu", "8j", 0.2726, 0.5, 0]], "relaxed_in": "r²SCAN", "starting_structure": "a calculated one from the Alexandria database"}, "values": {"plasma_frequency_eV": 5.7, "rms_fermi_velocity_1e5_m_per_s": 7.31, "resistivity_times_mean_free_path_1e-16_ohm_m2": 11.9, "lowest_plasma_frequency_eV": 4.95, "highest_plasma_frequency_eV": 6.05, "resistivity_times_mean_free_path_along_best_axis_1e-16_ohm_m2": 11.0, "resistivity_times_mean_free_path_along_worst_axis_1e-16_ohm_m2": 14.4}, "ground_state": {"method": "r²SCAN", "program": "dft", "energy_above_hull_meV_per_atom": 27, "magnetic_order": "none"}, "notes_on_the_results": {"notes": ["The plasma frequency is 6.05 eV in the ab plane and 4.95 along c, with a root mean square of 5.70. On their own k-mesh, these sums have 0.30 states per eV and atom at the Fermi level.", "The resistivity times λ is 11.0 × 10⁻¹⁶ Ω m² in the ab plane and 14.4 along c, with a harmonic mean of 11.9."]}, "run_times": {"this_property": ["r²SCAN single point with band energies (13 atoms, 256 k-points, bands at 60 k-points): 22 s on 4 vCPUs (AMD EPYC).", "r²SCAN single point with band energies, 7 runs (13 atoms, 256 k-points): from 11 s (bands at 120 k-points) to 31 s (bands at 320 k-points) on 16 vCPUs (AMD EPYC), summing to 2.6 min.", "BoltzTraP2, band interpolation and Boltzmann transport, 4 runs (13 atoms, 6 bands): from 13 s (120 irreducible k-points) to 18 s (780 irreducible k-points) on 4 vCPUs (AMD EPYC), summing to 61 s.", "Together these used 47 vCPU-minutes."]}}